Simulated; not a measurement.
{"formula": "C32H34N4O2", "space_group": "P-1", "property": "relaxed structure and formation energy", "method": {"name": "r²SCAN+rVV10", "program": "dft", "known_error": "On molecular and organic crystals with hydrogen in our tests, none with a Hubbard U, it put 14 formation energies 0.1 eV per atom below their measured enthalpies, and made volumes 5% too small, on average. Its competing phases and elements may have used any of our builds. Put on one zero, their energies agreed within 0.13 meV per atom in nine of ten, but about one magnetic run in fifty ended in another state."}, "notes": ["The hull is built from a list of measured and predicted phases of these elements, in the same method. Most of those were relaxed by a learned potential and then loosely by DFT, which in a few left the potential's cell as it was.", "The formula unit of a net moment is C₁₆H₁₇ON₂.", "The formation energy leaves out zero-point energy, which matters with so much hydrogen.", "The cohesive energy is relative to free atoms, and not to free molecules.", "An organic compound can lie far above the hull and still keep, since its bonds change only over high barriers.", "The groups are judged by their atoms' distances, and leave out bonds to metals.", "A label such as C1 counts that element's sites, in the structure's order.", "The formation energy is relative to graphite, H₂ molecules, O₂ molecules and N₂ molecules.", "Our list of phases has no other structure of this formula, so none was compared.", "r²SCAN+rVV10 can choose the wrong magnetic order, or give one to a crystal that really has none."], "caution": "Some of these results are doubtful; see the notes after them.", "values": {"formation_energy_eV_per_atom": 0.029, "energy_above_hull_meV_per_atom": 281, "cohesive_energy_eV_per_atom": 4.85, "band_gap_eV": 0.86, "gap_is_direct": false, "least_direct_gap_eV": 0.91, "density_g_per_cm3": 1.28, "volume_Å3_per_atom": 9.16, "magnetic_order": "antiferromagnetic", "kind_of_order_is_decided_in_this_method": false, "net_moment_μB_per_formula_unit": 0.0, "covalent_groups_of_non_metals_per_formula_unit": {"C32H34N4O2": 1}, "dimensions_of_bonding": 0, "is_polar": false, "nearest_neighbours_Å": {"C–H": 1.08, "C–C": 1.22, "N–N": 1.27, "O–N": 1.27, "C–N": 1.4}, "neighbours": {"C1, C2, C5, C6 and C12": "1 H at 1.08 to 1.09 Å and 2 C at 1.34 to 1.49 Å (C–C–C 113 to 121°)", "C3, C10, C11 and C13": "3 H at 1.09 Å and 1 C at 1.53 Å", "C4 and C16": "3 C at 1.34 to 1.52 Å", "C7 and C15": "1 N at 1.48 Å and 3 C at 1.49 to 1.53 Å", "C8 and C14": "2 C (1 at 1.22 and 1 at 1.40 to 1.41 Å) (174 to 175° apart)", "C9": "1 N at 1.40 Å and 2 C at 1.40 Å", "H1, H2, H3, H4, H5, H6, H7, H8, H9, H10, H11, H12, H13, H14, H15, H16 and H17": "1 C at 1.08 to 1.09 Å", "O": "1 N at 1.27 Å", "N1": "1 O at 1.27 Å and 2 C at 1.48 Å", "N2": "1 N at 1.27 Å and 1 C at 1.40 Å (N–N–C 115°)"}, "lowest_mixture_of_other_formulas": [{"formula": "C", "share_of_atoms": 0.382}, {"formula": "CH4", "space_group": "I-43m", "share_of_atoms": 0.312, "formation_energy_eV_per_atom": -0.258, "structure_is_from": "the Materials Project"}, {"formula": "NH3·H2O", "space_group": "Pbca", "share_of_atoms": 0.194, "formation_energy_eV_per_atom": -0.675}, {"formula": "NH3", "space_group": "P2_13", "share_of_atoms": 0.111, "formation_energy_eV_per_atom": -0.365, "structure_is_from": "the Materials Project"}], "energy_above_that_mixture_meV_per_atom": 281}, "structure": {"cell": {"a": 5.807, "b": 6.275, "c": 18.365, "alpha": 89.87, "beta": 90.29, "gamma": 80.27}, "sites": [["C", "2i", 0.0093, 0.4594, 0.364], ["C", "2i", 0.01, 0.1743, 0.5917], ["C", "2i", 0.0355, 0.6992, 0.1026], ["C", "2i", 0.0931, 0.6577, 0.3623], ["C", "2i", 0.1732, 0.5679, 0.5914], ["C", "2i", 0.1941, 0.2016, 0.5473], ["C", "2i", 0.2295, 0.2323, 0.8982], ["C", "2i", 0.2667, 0.6916, 0.3124], ["C", "2i", 0.2781, 0.3982, 0.5467], ["C", "2i", 0.3255, 0.2562, 0.9749], ["C", "2i", 0.3035, 0.897, 0.7423], ["C", "2i", 0.3459, 0.351, 0.8428], ["C", "2i", 0.3288, 0.1579, 0.1818], ["C", "2i", 0.4032, 0.7237, 0.2652], ["C", "2i", 0.4355, 0.9855, 0.8043], ["C", "2i", 0.4585, 0.2205, 0.7917], ["H", "2i", 0.0549, 0.9777, 0.4075], ["H", "2i", 0.0894, 0.3297, 0.3289], ["H", "2i", 0.0779, 0.5292, 0.0875], ["H", "2i", 0.107, 0.7193, 0.1567], ["H", "2i", 0.1138, 0.7955, 0.0631], ["H", "2i", 0.1324, 0.9971, 0.7343], ["H", "2i", 0.2345, 0.1684, 0.0137], ["H", "2i", 0.2408, 0.7183, 0.5906], ["H", "2i", 0.2232, 0.1663, 0.231], ["H", "2i", 0.2948, 0.4272, 0.9894], ["H", "2i", 0.2778, 0.0713, 0.5128], ["H", "2i", 0.2322, 0.0948, 0.138], ["H", "2i", 0.2813, 0.7311, 0.7536], ["H", "2i", 0.3362, 0.5242, 0.8474], ["H", "2i", 0.3537, 0.3213, 0.1677], ["H", "2i", 0.4032, 0.8981, 0.6921], ["H", "2i", 0.5125, 0.196, 0.9784], ["O", "2i", 0.2216, 0.8482, 0.9013], ["N", "2i", 0.294, 0.0073, 0.8717], ["N", "2i", 0.4661, 0.4094, 0.5005]], "relaxed_in": "r²SCAN+rVV10", "before_relaxation": {"source": "a measured one from the Crystallography Open Database", "space_group": "P-1", "cell": {"a": 5.983, "b": 6.437, "c": 18.61, "alpha": 89.15, "beta": 87.36, "gamma": 78.99}, "sites": [["C", "2i", 0.0046, 0.4782, 0.3611], ["C", "2i", 0.0114, 0.1825, 0.5883], ["C", "2i", 0.0549, 0.708, 0.1074], ["C", "2i", 0.0892, 0.6642, 0.3627], ["C", "2i", 0.175, 0.5547, 0.5943], ["C", "2i", 0.1942, 0.2117, 0.5433], ["C", "2i", 0.2031, 0.2242, 0.894], ["C", "2i", 0.269, 0.7002, 0.3132], ["C", "2i", 0.2747, 0.3993, 0.5469], ["C", "2i", 0.2839, 0.2428, 0.9699], ["C", "2i", 0.3136, 0.8968, 0.74], ["C", "2i", 0.3271, 0.3373, 0.8394], ["C", "2i", 0.3481, 0.1602, 0.1827], ["C", "2i", 0.4065, 0.7335, 0.2669], ["C", "2i", 0.4263, 0.9816, 0.8018], ["C", "2i", 0.4479, 0.2112, 0.7897], ["H", "2i", 0.0459, 0.9448, 0.4146], ["H", "2i", 0.0729, 0.3704, 0.3283], ["H", "2i", 0.0988, 0.5585, 0.094], ["H", "2i", 0.1045, 0.7274, 0.1559], ["H", "2i", 0.1275, 0.7944, 0.0731], ["H", "2i", 0.1644, 0.9868, 0.7331], ["H", "2i", 0.2063, 0.1578, 0.0032], ["H", "2i", 0.2297, 0.6836, 0.5963], ["H", "2i", 0.2429, 0.1625, 0.2247], ["H", "2i", 0.2482, 0.3913, 0.9848], ["H", "2i", 0.2635, 0.1045, 0.5104], ["H", "2i", 0.2831, 0.1057, 0.1411], ["H", "2i", 0.294, 0.752, 0.7512], ["H", "2i", 0.3203, 0.4859, 0.84], ["H", "2i", 0.3725, 0.304, 0.1722], ["H", "2i", 0.4098, 0.897, 0.696], ["H", "2i", 0.4489, 0.1913, 0.9703], ["O", "2i", 0.2063, 0.8468, 0.8973], ["N", "2i", 0.2728, 0.0043, 0.8669], ["N", "2i", 0.4668, 0.4123, 0.4988]]}}, "measured": ["Measured at 171 K: a = 5.983 Å, b = 6.437 Å, c = 18.610 Å, α = 89.15°, β = 87.36° and γ = 78.99° (Jaumann et al., Phys. Chem. Chem. Phys., 2017; COD 7228381). The relaxed volume is 6.2% smaller. In the measured cell, the relaxed fractional coordinates put every atom but H within 0.30 Å of its measured place, and every H within 0.43 Å. A measured place of H is often rough, above all where it was found with X-rays, which hardly see H and put it too near the atom that it is bonded to."], "notes_on_the_results": {"notes": ["DFT reaches this structure both by itself and after a learned potential has taken the relaxation's first steps. No distortion of lower symmetry was looked for, except any that an order of spins or orbitals brings, so the crystal may be unstable against one.", "Its volume ends 6% smaller than in the measured structure from which it began. The calculation leaves out thermal and zero-point expansion.", "The strongest bonds, judged by their lengths, form separate C₃₂H₃₄O₂N₄ groups, and the shortest contact between those is H–H at 2.14 Å. Between atoms other than H it is C–O at 3.27 Å.", "The magnetic order is undecided, since the lowest states are too close to rank with confidence.", "The band gap is indirect, from the zone-boundary point k = (0.5, 0, −0.5) to the zone-boundary point k = (0, 0, 0.5). The least direct gap lies at the zone-boundary point k = (0, 0, 0.5). Here k is in the reciprocal axes of the conventional cell.", "Where a spin is spread over several atoms, as here, the gap in r²SCAN+rVV10 was typically about half of HSE06's in our tests."]}, "run_times": {"relaxation_and_ground_state": ["The learned potential PET-MAD, first guess at the structure, which DFT may not use (72 atoms): 58 s on 4 vCPUs (AMD EPYC).", "r²SCAN+rVV10 single point, 26 runs: from 9 s (72 atoms, 24 k-points, light settings) to 29 s (144 atoms, 12 k-points, spin-polarised, light settings) on 16 vCPUs, summing to 8.4 min.", "r²SCAN+rVV10 relaxation, 5 runs (72 atoms, spin-polarised): from 29 s (32 k-points, 2 steps) to 1.8 min (32 k-points, 14 steps) on 16 vCPUs, summing to 5.2 min.", "r²SCAN+rVV10 single point with band energies, 2 runs (72 atoms, 60 k-points, spin-polarised): 93 s (bands at 30 k-points) and 2.9 min (bands at 130 k-points) on 16 vCPUs (AMD EPYC).", "Together these used 4.9 vCPU-hours."]}}